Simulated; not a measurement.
{"formula": "Fr3Bi2Cl9", "space_group": "P-3m1", "property": "vacancy", "of": {"defect": "Cl vacancy", "site": ["Cl", "6i", 0.1677, 0.8323, 0.663], "charge": 0}, "method": {"name": "r²SCAN+rVV10 supercell, relaxed in a fixed cell", "program": "dft", "known_error": "In 25 pure metals the vacancy's energy was 0.3 eV from the measured one on average and up to 1.1 eV off, and five vacancies other than O's in compounds with a gap were 0.2 to 1.1 eV too low; no alloy or metallic compound was checked, and of magnetic compounds only two oxides, whose O vacancies were 0.3 and 0.9 eV too high."}, "notes": ["It is in a supercell of 84 atoms that repeats every 13.2 Å.", "In the compound the chemical potential of Cl is at most its element's, and wherever it is lower, the vacancy costs less by as much.", "Only the neutral defect was calculated, though in a crystal with a gap a charged one may cost less.", "An element's sites are numbered in the order in which the structure lists them.", "The values leave out spin–orbit coupling.", "The remaining notes are on the crystal's structure and ground state.", "Nearly all the compounds of Fr from which the hull is built are copies of like elements' compounds, so a missing competing phase is likelier than usual.", "Without spin–orbit coupling, the gap in r²SCAN+rVV10 of a compound of Pb, Bi or Po can be far wider than the real one, as it is in PbTe and Bi₂Te₃.", "With spin–orbit coupling a gap in r²SCAN+rVV10 is usually too narrow, so it needn't be nearer the real one than the gap without."], "structure": {"cell": {"a": 7.61, "c": 9.426}, "sites": [["Fr", "1a", 0, 0, 0], ["Fr", "2d", "1/3", "2/3", 0.3376], ["Bi", "2d", "1/3", "2/3", 0.8102], ["Cl", "3e", 0.5, 0, 0], ["Cl", "6i", 0.1677, 0.8323, 0.663]], "relaxed_in": "r²SCAN+rVV10", "starting_structure": "a guess, made by putting other elements into another crystal's structure, with its cell estimated from like compounds, by learned potentials and a fit to DFT's volumes"}, "values": {"formation_energy_with_its_atom_put_in_its_element_eV": 2.91, "the_same_with_no_atom_moved_eV": 3.1, "element_as": "Cl₂ molecules", "change_of_net_moment_muB": 1.0}, "ground_state": {"method": "r²SCAN+rVV10", "program": "dft", "energy_above_hull_meV_per_atom": 0, "magnetic_order": "none"}, "notes_on_the_results": {"notes": ["Of the sites that DFT relaxed, the cheapest is Cl2.", "Relaxing moves the nearest atom, Bi, by 0.32 Å inwards.", "The crystal's gap in r²SCAN+rVV10 is 3.41 eV, and the vacancy leaves 1.0 electrons in it, about 1.6 eV above the valence band, and 1.0 empty states in it, about 2.8 eV above the valence band.", "A learned potential (PET-OMat) didn't learn Fr, so DFT started from the undistorted crystal. Other minima weren't looked for, and one may be lower. Also relaxed: Cl1, 0.44 eV higher (its largest move is Bi's 0.68 Å and its highest filled level lies about 1.8 eV above the valence band)."]}, "run_times": {"this_property": ["Choice of a supercell: 2 s on 16 vCPUs (AMD EPYC).", "r²SCAN+rVV10 relaxation in a fixed cell, 5 runs (4 k-points): from 12 min (84 atoms, 5 steps) to 41 min (83 atoms, 6 steps) on 16 vCPUs (Intel Xeon), summing to 1.8 h.", "r²SCAN+rVV10 single point, 6 runs: from 3.4 min (84 atoms, 2×2×2 k-mesh) to 8.7 min (83 atoms, 4 k-points, spin-polarised) on 16 vCPUs (Intel Xeon), summing to 42 min.", "r²SCAN+rVV10 single point, 2 runs (14 atoms): 45 s (24 k-points) and 51 s (48 k-points) on 4 vCPUs (Intel Xeon).", "r²SCAN+rVV10 single point (83 atoms, 2×2×2 k-mesh, spin-polarised): 5.2 min on 32 vCPUs (Intel Xeon).", "Together these used 43 vCPU-hours.", "Its runs, timed or not, include those on the perfect crystal, but not any shared ones behind its element's energy."]}}